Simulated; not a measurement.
{"formula": "RbY(TeO3)2", "space_group": "Pnma", "property": "large polarons", "method": {"name": "r²SCAN, by Fröhlich's model and Feynman's solution of it, from the band masses, the Born charges and the vibrations at Γ", "program": "dft", "known_error": "In our tests on six simple semiconductors and halides, the electrons' coupling lay within 20% of the value that follows from measurements in five (listed by Devreese, arXiv:cond-mat/0004497) and was half of it in CuCl (whose measured phonon we took from memory), and holes, edges of d or f bands and compounds of Pb, Bi or Po weren't tested."}, "notes": ["Spin–orbit coupling is left out. Where an edge is made of the levels of Te, other than s levels, it can change that carrier's mass severalfold, and the other values change with the mass.", "Masses are in electron masses, at the polar phonons' energy from each band edge, and α is the Fröhlich coupling. The model leaves out short-range forces, which can trap a carrier whatever its α.", "The remaining notes are on the crystal's structure and ground state.", "The gap in r²SCAN is typically 20 to 30% too narrow, by our tests."], "values": {"electron_frohlich_coupling": 4.82, "electron_polaron_binding_meV": 215, "electron_polaron_mass_m_e": 6.5, "hole_frohlich_coupling": 5.02, "hole_polaron_binding_meV": 229, "hole_polaron_mass_m_e": null, "mean_longitudinal_polar_phonon_meV": 42}, "structure": {"cell": {"a": 13.821, "b": 6.062, "c": 8.679}, "sites": [["Rb", "4c", 0.1338, 0.25, 0.0045], ["Y", "4c", 0.4073, 0.25, 0.7875], ["Te", "4c", 0.1954, 0.25, 0.506], ["Te", "4c", 0.4232, 0.25, 0.2165], ["O", "4c", 0.3273, 0.25, 0.5571], ["O", "4c", 0.4778, 0.25, 0.0203], ["O", "8d", 0.0081, 0.5143, 0.8003], ["O", "8d", 0.1985, 0.0131, 0.3691]], "relaxed_in": "r²SCAN", "starting_structure": "a measured one from the Crystallography Open Database"}, "ground_state": {"method": "r²SCAN", "program": "dft", "energy_above_hull_meV_per_atom": 0, "magnetic_order": "none"}, "notes_on_the_results": {"notes": ["ε∞ is 3.32 and ε₀ is 8.85, and 1/ε∞ − 1/ε₀, as a mean over directions, is 0.188. The longitudinal polar modes that screen most lie between 11 and 100 meV. One mean stands for them only roughly.", "Electrons, at Γ: the conductivity mass is 1.6, and α uses ⟨√m⟩² = 1.7. Summed over the polar modes, α is 4.82, and with a mean phonon of 42 meV the length √(ħ/2mω) is 7.3 Å. The polaron is bound by 215 meV, and its mass is 6.5. By direction and band, the masses run from about 0.94 to 3.6 or more, so one mass stands for them only roughly.", "Holes, at Γ: the conductivity mass is 1.8, and α uses ⟨√m⟩² = 1.9. Summed over the polar modes, α is 5.02, and with a mean phonon of 42 meV the length √(ħ/2mω) is 6.9 Å. The polaron is bound by 229 meV, and its mass is 7.9. With the band's anisotropy, the coupling adds to the polaron's mass, to first order, as α = 5.63 would in a round band. By direction and band, the masses run from about 0.98 to 3.7 or more, so one mass stands for them only roughly. The polaron's mass counts as no value, since at so strong a coupling it rises steeply with any error in α, and the carrier may trap itself.", "Each band within 0.12 eV of an edge is calculated out to 0.4 Å⁻¹ from it, and interpolated smoothly between the calculated directions. The conductivity mass is from the carriers' mean squared speed in those bands, by Boltzmann's weights. Their kT is set to two fifths of the phonons' energy, so that a parabolic band's current would be carried at that energy.", "For the coupling and the range of masses, a band is taken as a parabola in each direction, which understates α and the polaron's mass where it flattens further out. Where it doesn't reach the phonons' energy, the parabola is fitted where it comes nearest to that, and is rough. In the coupling, a split-off band counts by its Boltzmann factor at 300 K, or is left out if it's over 0.04 eV away and flat in some direction. A polaron's mass is the conductivity mass times the factor that Feynman's whole solution gives for the ellipsoid that best fits its band."]}, "run_times": {"this_property": ["r²SCAN DFPT Γ-point phonons, permittivity and Born charges with their ground state (40 atoms, 12 k-points, further k-points of its own for the field's response): 3.4 min on 16 vCPUs (Intel Xeon).", "r²SCAN single point with band energies (40 atoms, 12 k-points, bands at 56 k-points): 27 s on 16 vCPUs (Intel Xeon).", "Together these used 62 vCPU-minutes."]}}